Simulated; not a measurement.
{"formula": "FeNi5Ir2", "space_group": "Pbam", "property": "relaxed structure and formation energy", "method": {"name": "r²SCAN", "program": "dft", "known_error": "On magnetic metals in our tests, it missed measured formation enthalpies by 0.08 eV per atom and volumes by 2% on average. Its competing phases and elements may have used any of our builds. Put on one zero, their energies agreed within 0.13 meV per atom in nine of ten, but about one magnetic run in fifty ended in another state."}, "notes": ["A learned potential took the relaxation's first steps, and DFT finished it. No distortion of lower symmetry was looked for, except any that an order of spins or orbitals brings, so the crystal may be unstable against one.", "The values with spin–orbit coupling rest on a further run, with no atom moved and the spins started along c. All the others leave it out.", "The hull is built from a list of measured and predicted phases of these elements, in the same method. Most of those were relaxed by a learned potential and then loosely by DFT, which in a few left the potential's cell as it was.", "In our tests the cohesive energies of 22 transition metals missed by 0.4 eV per atom on average, and a compound carries its elements' errors in proportion.", "The states at the Fermi level are averaged over about 0.1 eV.", "A label such as Ni1 counts that element's sites, in the structure's order.", "The formation energy is relative to ferromagnetic bcc Fe, ferromagnetic fcc Ni and fcc Ir.", "Our list of phases has no other structure of this formula, so none was compared.", "r²SCAN puts the magnetic metals Cr, Fe and Co too low in energy beside many of their compounds, so one that has been made can seem unstable, most of all where that element is among its competing phases. In our tests, the formation energies of CoSb, Co₂P, Zr₂Co, HfCo₂, FeGe, FeSi and Cr₃Si lay about 0.1 to 0.2 eV per atom above measured ones, but those of Pt's alloys with Cr or Fe (CrPt₃, FePt, FePt₃ and Fe₃Pt) lay about as far below.", "r²SCAN can give a metal moments that are too large, or that the real one lacks, and can choose the wrong order."], "structure": {"cell": {"a": 5.128, "b": 10.284, "c": 3.58}, "sites": [["Fe", "2a", 0, 0, 0], ["Ni", "2c", 0, 0.5, 0], ["Ni", "4g", 0.0095, 0.2478, 0], ["Ni", "4h", 0.2425, 0.6256, 0.5], ["Ir", "4h", 0.2461, 0.8741, 0.5]], "relaxed_in": "r²SCAN", "before_relaxation": {"source": "a calculated one from the Alexandria database", "space_group": "Pbam", "cell": {"a": 5.171, "b": 10.356, "c": 3.595}, "sites": [["Fe", "2a", 0, 0, 0], ["Ni", "2c", 0, 0.5, 0], ["Ni", "4g", 0.008, 0.2477, 0], ["Ni", "4h", 0.2444, 0.6243, 0.5], ["Ir", "4h", 0.2455, 0.8742, 0.5]]}}, "values": {"formation_energy_eV_per_atom": -0.025, "energy_above_hull_meV_per_atom": 50, "cohesive_energy_eV_per_atom": 5.3, "band_gap_eV": 0.0, "states_at_fermi_level_per_eV_per_atom": 0.91, "unenhanced_sommerfeld_coefficient_mJ_per_K2_per_mol_of_atoms": 2.15, "density_g_per_cm3": 12.91, "volume_Å3_per_atom": 11.8, "magnetic_order": "ferromagnetic", "kind_of_order_is_decided_in_this_method": true, "net_moment_μB_per_formula_unit": 8.3, "formation_energy_with_spin_orbit_eV_per_atom": -0.03, "band_gap_with_spin_orbit_eV": 0.0, "states_at_fermi_level_with_spin_orbit_per_eV_per_atom": 0.94, "dimensions_of_bonding": 3, "is_polar": false, "nearest_neighbours_Å": {"Ni–Ni": 2.53, "Fe–Ir": 2.54, "Ni–Ir": 2.54}, "neighbours": {"Fe": "4 Ir at 2.54 Å and 8 Ni (2 at 2.55, 2 at 2.56 and 4 at 2.57 Å) [cuboctahedron]", "Ni1": "6 Ni (4 at 2.53 and 2 at 2.59 Å), 2 Fe at 2.56 Å and 4 Ir at 2.56 Å [cuboctahedron]", "Ni2": "7 Ni (2 at 2.53, 4 at 2.56 and 1 at 2.59 Å), 4 Ir (2 at 2.54 and 2 at 2.55 Å) and 1 Fe at 2.55 Å [cuboctahedron]", "Ni3": "6 Ni (4 at 2.53 and 2 at 2.56 Å), 4 Ir at 2.55 to 2.59 Å and 2 Fe at 2.57 Å [cuboctahedron]", "Ir": "10 Ni at 2.54 to 2.59 Å and 2 Fe at 2.54 Å [cuboctahedron]"}, "shortest_distances_of_other_pairs_Å": {"Fe–Fe": 3.58, "Ir–Ir": 3.58}, "lowest_mixture_of_other_formulas": [{"formula": "FeNi3", "space_group": "Pm-3m", "share_of_atoms": 0.5, "formation_energy_eV_per_atom": -0.13, "structure_is_from": "the Materials Project"}, {"formula": "NiIr", "space_group": "I4_1/amd", "share_of_atoms": 0.5, "formation_energy_eV_per_atom": -0.021, "structure_is_from": "Alexandria"}], "energy_above_that_mixture_meV_per_atom": 50}, "run_times": {"relaxation_and_ground_state": ["The learned potential PET-OMat, first guess at the structure, which DFT may not use (16 atoms): 12 s on 4 vCPUs (Intel Xeon).", "r²SCAN single point, 2 runs (16 atoms): 35 s (60 k-points, spin-polarised) and 45 s (240 k-points, light settings) on 4 vCPUs (Intel Xeon).", "r²SCAN single point, 14 runs (spin-polarised): from 11 s (16 atoms, 240 k-points, light settings) to 3.1 min (32 atoms, 144 k-points, light settings) on 16 vCPUs, summing to 13 min.", "r²SCAN relaxation, 2 runs (16 atoms, 216 k-points, spin-polarised): 35 s (6 steps) and 78 s (5 steps) on 16 vCPUs (Intel Xeon).", "r²SCAN single point, 2 runs (32 atoms, 120 k-points, spin-polarised, light settings): 16 to 30 min each on 16 vCPUs (Intel Xeon).", "r²SCAN single point with band energies (16 atoms, 448 k-points, bands at 228 k-points, spin-polarised): 1.8 min on 16 vCPUs (Intel Xeon).", "r²SCAN single point with density of states (16 atoms, 96 k-points, 768-point k-mesh for the density of states, spin-polarised): 40 s on 16 vCPUs (Intel Xeon).", "r²SCAN+SOC single point with density of states (16 atoms, 96 k-points, 768-point k-mesh for the density of states): 3.7 min on 16 vCPUs (Intel Xeon).", "Together these used 18 vCPU-hours."]}}